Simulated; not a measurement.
{"step": "CH3C(CH)NCHCHN* → CH3C(C)NCHCHN* + H*", "face": "NiAl(110)", "about": "Part of a network of reactions for the thermal atomic layer deposition of NiAl on itself. The slab was cut from the crystal at rev-vdW-DF2's lattice (a = 2.881 Å), and is 6.2 Å thick, with its lowest 50% of atoms held and Al and Ni outermost. In rev-vdW-DF2 it had the lowest surface energy of 8 endings of 5 low-index faces that aren't polar, each in its smallest cell, at chemical potentials midway between those of the film's equilibria with its two neighbouring solids. In rev-vdW-DF2's tests of this slab with Cl, CO and an adatom, a finer k-mesh than the energies' moved an energy of adsorption by up to 0.02 eV (1.2%), a wider cell (where the site was the same) by 0.01 eV (1.1%), and more held layers by 0.04 eV (2.9%), where the percentages are of those energies' mean size.", "method": "Plane-wave PAW DFT in our DFT code. rev-vdW-DF2 made the structures and vibrations, from starts that learned potentials proposed, and r²SCAN+rVV10, optB88-vdW and RPBE are single points on those structures. optB88-vdW is close kin to rev-vdW-DF2, so their agreement shows little, and RPBE has no dispersion, so it binds large fragments too weakly. A star marks what is adsorbed. Each fragment is alone in its cell on a clean face, where a film that grows is crowded and rough. Energies are electronic, with no zero-point energy unless they say so. The slab is Al32Ni32, with its lowest 32 atoms held, in a cell of 0.94 nm² by 25 Å, with a dipole correction. Its k-mesh is 2×2 shifted for structures and 3×3 for energies, which are extrapolated from a Gaussian smearing of 0.2 eV. Each energy had a search for lower electronic states. rev-vdW-DF2's also tested for a magnet, and the other methods have spin only where it found one. Wavenumbers are with the slab held still, so by the reduced mass the stretch of a bond to one of its atoms is too low, by up to about half where that atom is much the lighter. Reactants and products are each at their lowest found, and apart, from runs that aren't among those timed here. Atoms count as bonded within 1.22 times the sum of their covalent radii plus 0.1 Å, and hollows of different stacking aren't told apart.", "search": "The learned potential PET-MAD began 18 scans and 40 guesses with the bonds half made, and refined the lowest, which it also tried at 24 other places. Another learned potential climbed from 32 copies of the lowest tops. DFT tried 1 of the lowest paths, and a lower one may exist. Moves between sites and conformers are taken to be faster than the step. One calculator jumped between all these structures, which is the likely cause of any warning on its trajectory's energy.", "known_errors": ["Against 15 barriers of small molecules on Ru, Rh, Ir and NiAl, derived from measurements (three are those of functionals that match molecular beams, one of them RPBE), the mean absolute error was 0.41 eV (46% of the mean size) in rev-vdW-DF2, 0.50 (55%) in r²SCAN+rVV10, 0.35 (39%) in optB88-vdW and 0.16 (18%) in RPBE. On average rev-vdW-DF2 put the 7 from the gas 0.56 eV (77%) too low, the 5 splittings on the surface 0.29 eV (31%) too low and the 3 recombinations 0.28 eV (22%) too high. In rev-vdW-DF2, 29 differences between them of over 0.2 eV (0.87 on average) were 58% off, and 86% had the right sign. So rev-vdW-DF2 missed our pass mark (0.2 eV and 25%, with differences under 50% off and 85% right in sign). RPBE met it. Trends between faces are barely tested. No measured case had a halogen, a precursor or a large ligand, or was on Mo or a silicide.", "A random 162 steps were searched again on PET-MAD alone, about three times as hard and from another seed. In rev-vdW-DF2 its top was over 0.1 eV lower (about 14% of a typical barrier) in 24, and that much higher in 11. Only 10 of the lower ones were converged saddles that lead to the products, and those were at most 0.5 eV lower.", "As a test of the program alone, VASP made r²SCAN+rVV10 single points on the same structures for 1099 steps of smaller fragments without spin. Its barriers differed from our DFT code's by a mean 0.004 eV (0.6% of their mean size), and by at most 0.03."], "outcome": "The top is a saddle that was converged on DFT's forces, with a negative curvature along its mode. DFT relaxations from its two sides gave the structures before and after it. Those could stop at 0.05 eV/Å, so either may be a shelf and no true minimum.", "top_above_the_reactants_eV": {"rev-vdW-DF2": 0.8, "r²SCAN+rVV10": 0.8, "optB88-vdW": 0.85, "RPBE": 1.06, "range": "0.26 eV, 30% of their mean size (0.05 eV without RPBE)"}, "reaction_energy_eV": {"rev-vdW-DF2": 0.23, "r²SCAN+rVV10": 0.1, "optB88-vdW": 0.32, "RPBE": 0.53, "range": "0.43 eV, 146% of their mean size (0.22 eV without RPBE)", "signs": "agree"}, "rates": {"about": "By transition-state theory, at kT/h over the highest in free energy of the top and the two sides, with no tunnelling, diffusion or count of equivalent paths. Where two fragments meet, a constant is per site, and is to be multiplied by both coverages. The adsorbate's atoms vibrate harmonically on a rigid slab, with imaginary modes and those under 50 cm⁻¹ raised to that, which understates the entropy of what is loosely bound.", "°C": [200, 300, 400], "forward": {"rev-vdW-DF2_zero_point_change_to_the_top_eV": -0.14, "rev-vdW-DF2_prefactor_over_the_top_at_300_°C_per_s": "3.8e+12", "log10_rate_constant_per_s": {"rev-vdW-DF2": [5.5, 6.8, 7.7], "r²SCAN+rVV10": [5.5, 6.8, 7.7], "optB88-vdW": [5.0, 6.4, 7.4], "RPBE": [2.8, 4.5, 5.8], "range": [2.7, 2.3, 1.9], "range_without_RPBE": [0.5, 0.4, 0.3]}}, "backward": {"rev-vdW-DF2_zero_point_change_to_the_top_eV": -0.01, "rev-vdW-DF2_prefactor_over_the_top_at_300_°C_per_s": "1.2e+13", "log10_rate_constant_per_s": {"rev-vdW-DF2": [7.1, 8.2, 8.9], "r²SCAN+rVV10": [5.7, 7.1, 8.0], "optB88-vdW": [7.5, 8.5, 9.2], "RPBE": [7.5, 8.5, 9.2], "range": [1.8, 1.4, 1.2], "range_without_RPBE": [1.8, 1.4, 1.2]}}}, "in_rev-vdW-DF2": {"apart": {"CH3C(CH)NCHCHN*": "C to 1 Al and 2 Ni; N to 1 Al; N to 2 Al and 2 Ni", "CH3C(C)NCHCHN*": "C to 2 Al and 2 Ni; C to 1 Ni (×2); N to 1 Al; N to 1 Al and 2 Ni", "H*": "H to 1 Al and 2 Ni"}, "along_the_path": {"before": {"eV_against_the_top_on_the_structures_mesh": -0.34, "parting_C1–H2_Å": 1.17, "bonded": "C to 1 Al and 2 Ni; H to 1 Ni; C to 1 Ni; N to 1 Al; N to 2 Al and 2 Ni"}, "top": {"eV_against_the_top_on_the_structures_mesh": 0.0, "parting_C1–H2_Å": 1.71, "bonded": "C to 1 Al and 2 Ni; H to 1 Ni; C to 1 Ni; N to 1 Al; N to 2 Al and 2 Ni"}, "after": {"eV_against_the_top_on_the_structures_mesh": -0.48, "parting_C1–H2_Å": 3.06, "bonded": "C to 1 Al and 2 Ni; H to 1 Al and 2 Ni; N to 1 Al; N to 2 Al and 2 Ni"}}, "at_the_top": {"bonds_to_the_slab_Å": {"C1–Al(s)": [1.96], "C1–Ni(s)": [1.98, 2.04], "H2–Ni(s)": [1.48], "C3–Ni(s)": [2.24], "N8–Al(s)": [1.91], "N13–Al(s)": [1.97, 2.18], "N13–Ni(s)": [2.02, 2.06]}, "own_bonds_Å": {"C1–C3": 1.41, "C3–C4": 1.5, "C3–N8": 1.4, "N8–C9": 1.35, "C9–C11": 1.39, "C11–N13": 1.39}, "bader_charge_e": -2.69, "bader_charges_e": {"C1": -0.94, "C3": 0.34, "C4": 0.03, "N8": -1.41, "C9": 0.44, "C11": 0.37, "N13": -1.58}, "work_function_eV": {"clean": 4.89, "with_it": 4.02}, "d_band_centre_of_the_bonded_atoms_when_clean_eV": -1.53, "largest_move_of_a_slab_atom_Å": 0.32, "wavenumbers_cm-1": "713i 90 128 171 220 229 256 271 314 367 385 408 431 511 522 584 640 722 733 840 926 997 1007 1049 1154 1198 1267 1341 1350 1399 1420 1421 1452 1951 2915 2977 3036 3038 3079", "structure_Å": "C1 0.00 0.00 1.11; H2 -1.44 -0.88 1.36; C3 -0.31 1.08 1.97; C4 0.53 1.48 3.15; H5 0.10 1.06 4.08; H6 1.55 1.09 3.05; H7 0.57 2.58 3.27; N8 -1.60 1.59 1.85; C9 -2.30 2.36 2.71; H10 -1.96 2.52 3.74; C11 -3.46 2.95 2.23; H12 -4.08 3.56 2.89; N13 -3.81 2.82 0.89; Al(s) 1.43 -0.92 0.14; Ni(s) 0.50 1.59 -0.06; Ni(s) -1.26 -0.92 -0.11; Al(s) -2.24 1.58 0.04; Al(s) -5.28 3.80 0.03; Ni(s) -4.68 1.24 -0.10; Ni(s) -2.65 4.09 -0.15"}}, "run_times": ["a search for a fragment's poses with the learned potential PET-MAD (77 atoms): 913 s on 16 vCPUs (AMD EPYC).", "a search for a step's saddles with the learned potential PET-MAD (77 atoms): 353 s on 16 vCPUs (Intel Xeon).", "rev-vdW-DF2 search for a saddle and its ends in our DFT code, with the learned potential PET-MAD choosing the steps (77 atoms): 348 s on 16 vCPUs (AMD EPYC).", "rev-vdW-DF2 relaxation of a slab in our DFT code (64 atoms): 23 s on 16 vCPUs (AMD EPYC).", "rev-vdW-DF2 single point on a slab in our DFT code, with a search for lower electronic states, 3 runs (64 to 77 atoms): 12 to 166 s each on 16 vCPUs (AMD EPYC).", "r²SCAN+rVV10 single point on a slab in our DFT code, with a search for lower electronic states, 2 runs (64 to 77 atoms): 68 to 154 s each on 16 vCPUs (AMD EPYC).", "optB88-vdW single point on a slab in our DFT code, with a search for lower electronic states, 2 runs (64 to 77 atoms): 25 to 52 s each on 16 vCPUs (AMD EPYC).", "RPBE single point on a slab in our DFT code, with a search for lower electronic states, 2 runs (64 to 77 atoms): 17 to 45 s each on 16 vCPUs (AMD EPYC).", "searches for saddles and their ends with a learned potential, and not DFT (77 atoms): 27 s on one shared H100.", "rev-vdW-DF2 force constants of an adsorbate by finite differences in our DFT code, 3 runs (77 atoms): 311 to 403 s each on 16 vCPUs (AMD EPYC)."]}